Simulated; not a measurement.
{"formula": "Ba4MgTa10O30", "space_group": "Imm2", "property": "effective masses", "method": {"name": "r²SCAN without spin–orbit coupling or phonons, as the bare bands' conductivity masses, averaged over each edge's carriers at 300 K", "program": "The DFT code and BoltzTraP2 26.3.1", "known_error": "In our tests against HSE06 with spin–orbit coupling, r²SCAN's mean masses were 8% off for the electrons of 12 semiconductors and 13% off for the holes of nine, which were mostly too light."}, "notes": ["A carrier's mass is the harmonic mean over directions.", "The distance to the next band is the least at one k-point, among the states within 0.1 eV of the edge.", "Values are capped at 50 mₑ. A heavier mass is only rough, and the interpolation's noise can make it far too light.", "The calculated cell is nearly 2 copies of a smaller one. That folds the bands, so the next band can be the same one, brought from another wavevector.", "The remaining notes are on the crystal's structure and ground state.", "In a wide-gap oxide of Ti, V, Nb, Ta, Mo or W, the gap in r²SCAN is typically 0 to 15% below the measured edge of absorption, by our tests."], "structure": {"cell": {"a": 7.791, "b": 10.221, "c": 15.199}, "sites": [["Ba", "2a", 0, 0, 0], ["Ba", "2a", 0, 0, 0.4102], ["Ba", "2b", 0, 0.5, 0.4898], ["Ba", "2b", 0, 0.5, 0.8972], ["Mg", "2a", 0, 0, 0.6753], ["Ta", "4c", 0.2509, 0, 0.2012], ["Ta", "8e", 0.2489, 0.3128, 0.072], ["Ta", "8e", 0.2504, 0.3164, 0.3235], ["O", "2a", 0, 0, 0.1827], ["O", "2b", 0, 0.5, 0.721], ["O", "4c", 0.2349, 0, 0.8722], ["O", "4c", 0.2838, 0, 0.5365], ["O", "4d", 0, 0.1396, 0.5711], ["O", "4d", 0, 0.198, 0.8475], ["O", "4d", 0, 0.2948, 0.0791], ["O", "4d", 0, 0.3353, 0.33], ["O", "8e", 0.2124, 0.1343, 0.7039], ["O", "8e", 0.2203, 0.3695, 0.6082], ["O", "8e", 0.2325, 0.2468, 0.4543], ["O", "8e", 0.2296, 0.1302, 0.2969]], "relaxed_in": "r²SCAN", "starting_structure": "a calculated one from the Materials Project"}, "values": {"electron_mass_mₑ": 0.63, "electron_masses_by_direction_mₑ": {"along a": 0.38, "along b": 0.47, "along c": "over 50"}, "electron_density_of_states_mass_mₑ": 1.7, "effective_density_of_conduction_states_at_300_K_per_cm3": 5.8e+19, "distance_to_the_next_conduction_band_eV": 0.28, "hole_mass_mₑ": 2.6, "hole_masses_by_direction_mₑ": {"along a": 1.8, "along c": 1.9, "along b": 20}, "hole_density_of_states_mass_mₑ": 4.0, "effective_density_of_valence_states_at_300_K_per_cm3": 2e+20, "distance_to_the_next_valence_band_eV": 0.0}, "ground_state": {"method": "r²SCAN", "program": "dft", "energy_above_hull_meV_per_atom": 18, "magnetic_order": "none"}, "notes_on_the_results": {"notes": ["Electrons: 0.38 mₑ along a, 0.47 along b and 1700 along c, with a harmonic mean of 0.63. Their density-of-states mass, with all bands and valleys, is 1.75 mₑ. At the edge's own wavevector, the next band lies 0.61 eV higher. Among the states within 0.1 eV of the edge, that vertical distance falls to about 0.28 eV."]}, "run_times": {"this_property": ["r²SCAN single point with band energies, 6 runs (45 atoms, 3×3×3 k-mesh): from 18 s (bands at 5 k-points) to 4.6 min (bands at 320 k-points) on 16 vCPUs (AMD EPYC), summing to 15 min.", "BoltzTraP2, band interpolation and Boltzmann transport (45 atoms, 8 bands, 390 irreducible k-points): 12 s on 4 vCPUs (AMD EPYC).", "Together these used 3.9 vCPU-hours."]}}